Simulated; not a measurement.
{"formula": "C13H13N3O4", "space_group": "P2_1", "property": "electric field gradients and quadrupole couplings", "method": {"name": "r²SCAN+rVV10", "program": "dft", "known_error": "In our tests on 74 crystals, 83 quadrupole couplings of various elements lay typically 10% from the measured ones, and within 25% four times in five, though small ones can be far off."}, "notes": ["The gradients are for atoms at rest. Vzz is the tensor's principal value of largest size. A coupling is the size of eQVzz/h, for the isotope's tabulated quadrupole moment Q (Stone, IAEA, INDC(NDS)-0833, 2021). A site's number counts its element's sites in the structure's order.", "Our tests had no ²H, and no ¹⁴N in a molecule. Where water or a CH₃, NH₃ or NH₄ group turns, a measured coupling is an average, and can be far smaller."], "caution": "Some of these results are doubtful; see the notes after them.", "values": {"sites": {"C1": {"Vzz_1e21_V_per_m2": 3.74, "asymmetry": 0.25}, "C2": {"Vzz_1e21_V_per_m2": 3.18, "asymmetry": 0.09}, "C3": {"Vzz_1e21_V_per_m2": 3.14, "asymmetry": 0.26}, "C4": {"Vzz_1e21_V_per_m2": 3.23, "asymmetry": 0.27}, "C5": {"Vzz_1e21_V_per_m2": 3.23, "asymmetry": 0.03}, "C6": {"Vzz_1e21_V_per_m2": -3.11, "asymmetry": 0.63}, "C7": {"Vzz_1e21_V_per_m2": 3.41, "asymmetry": 0.25}, "C8": {"Vzz_1e21_V_per_m2": 2.93, "asymmetry": 0.62}, "C9": {"Vzz_1e21_V_per_m2": -2.54, "asymmetry": 0.87}, "C10": {"Vzz_1e21_V_per_m2": 2.63, "asymmetry": 0.35}, "C11": {"Vzz_1e21_V_per_m2": 1.94, "asymmetry": 0.44}, "C12": {"Vzz_1e21_V_per_m2": 2.4, "asymmetry": 0.11}, "C13": {"Vzz_1e21_V_per_m2": 3.32, "asymmetry": 0.01}, "H1": {"Vzz_1e21_V_per_m2": 2.84, "asymmetry": 0.05, "isotope": "2H", "quadrupole_coupling_size_MHz": 0.196, "highest_NQR_line_MHz": 0.149}, "H2": {"Vzz_1e21_V_per_m2": 2.47, "asymmetry": 0.05, "isotope": "2H", "quadrupole_coupling_size_MHz": 0.17, "highest_NQR_line_MHz": 0.13}, "H3": {"Vzz_1e21_V_per_m2": 2.86, "asymmetry": 0.03, "isotope": "2H", "quadrupole_coupling_size_MHz": 0.197, "highest_NQR_line_MHz": 0.15}, "H4": {"Vzz_1e21_V_per_m2": 2.71, "asymmetry": 0.04, "isotope": "2H", "quadrupole_coupling_size_MHz": 0.187, "highest_NQR_line_MHz": 0.142}, "H5": {"Vzz_1e21_V_per_m2": 2.0, "asymmetry": 0.03, "isotope": "2H", "quadrupole_coupling_size_MHz": 0.138, "highest_NQR_line_MHz": 0.105}, "H6": {"Vzz_1e21_V_per_m2": 3.06, "asymmetry": 0.2, "isotope": "2H", "quadrupole_coupling_size_MHz": 0.212, "highest_NQR_line_MHz": 0.17}, "H7": {"Vzz_1e21_V_per_m2": 2.93, "asymmetry": 0.04, "isotope": "2H", "quadrupole_coupling_size_MHz": 0.203, "highest_NQR_line_MHz": 0.154}, "H8": {"Vzz_1e21_V_per_m2": 3.62, "asymmetry": 0.17, "isotope": "2H", "quadrupole_coupling_size_MHz": 0.25, "highest_NQR_line_MHz": 0.198}, "H9": {"Vzz_1e21_V_per_m2": 2.88, "asymmetry": 0.04, "isotope": "2H", "quadrupole_coupling_size_MHz": 0.199, "highest_NQR_line_MHz": 0.151}, "H10": {"Vzz_1e21_V_per_m2": 2.88, "asymmetry": 0.07, "isotope": "2H", "quadrupole_coupling_size_MHz": 0.199, "highest_NQR_line_MHz": 0.153}, "H11": {"Vzz_1e21_V_per_m2": 2.89, "asymmetry": 0.05, "isotope": "2H", "quadrupole_coupling_size_MHz": 0.199, "highest_NQR_line_MHz": 0.152}, "H12": {"Vzz_1e21_V_per_m2": 2.84, "asymmetry": 0.08, "isotope": "2H", "quadrupole_coupling_size_MHz": 0.196, "highest_NQR_line_MHz": 0.151}, "H13": {"Vzz_1e21_V_per_m2": 2.9, "asymmetry": 0.06, "isotope": "2H", "quadrupole_coupling_size_MHz": 0.2, "highest_NQR_line_MHz": 0.153}, "O1": {"Vzz_1e21_V_per_m2": -13.3, "asymmetry": 0.46, "isotope": "17O", "quadrupole_coupling_size_MHz": 8.22, "highest_NQR_line_MHz": 2.38}, "O2": {"Vzz_1e21_V_per_m2": -11.9, "asymmetry": 0.63, "isotope": "17O", "quadrupole_coupling_size_MHz": 7.38, "highest_NQR_line_MHz": 2.08}, "O3": {"Vzz_1e21_V_per_m2": -22.5, "asymmetry": 0.64, "isotope": "17O", "quadrupole_coupling_size_MHz": 13.9, "highest_NQR_line_MHz": 3.91}, "O4": {"Vzz_1e21_V_per_m2": -22.3, "asymmetry": 0.67, "isotope": "17O", "quadrupole_coupling_size_MHz": 13.8, "highest_NQR_line_MHz": 3.87}, "N1": {"Vzz_1e21_V_per_m2": 2.6, "asymmetry": 0.22, "Vzz_axis": "towards a neighbouring C", "isotope": "14N", "quadrupole_coupling_size_MHz": 1.29, "highest_NQR_line_MHz": 1.03}, "N2": {"Vzz_1e21_V_per_m2": -8.3, "asymmetry": 0.33, "Vzz_axis": "at 78° to the line to its nearest atom, an H", "isotope": "14N", "quadrupole_coupling_size_MHz": 4.1, "highest_NQR_line_MHz": 3.41}, "N3": {"Vzz_1e21_V_per_m2": -2.48, "asymmetry": 0.04, "Vzz_axis": "at 62° to its shortest bond (to O)", "isotope": "14N", "quadrupole_coupling_size_MHz": 1.22, "highest_NQR_line_MHz": 0.929}}}, "structure": {"cell": {"a": 8.508, "b": 5.974, "c": 11.729, "beta": 94.15}, "sites": [["C", "2a", 0.0207, -0.011, 0.2056], ["C", "2a", 0.0343, 0.1838, 0.6536], ["C", "2a", 0.0657, 0.3985, 0.6969], ["C", "2a", 0.1163, 0.1029, 0.5645], ["C", "2a", 0.1787, 0.5316, 0.6494], ["C", "2a", 0.2298, 0.239, 0.5201], ["C", "2a", 0.2625, 0.4533, 0.5609], ["C", "2a", 0.2753, 0.1588, 0.9052], ["C", "2a", 0.3021, 0.3668, 0.9584], ["C", "2a", 0.3702, 0.0809, 0.8227], ["C", "2a", 0.4229, 0.5, 0.9195], ["C", "2a", 0.4925, 0.2122, 0.7877], ["C", "2a", 0.4838, 0.9243, 0.1644], ["H", "2a", 0.0543, 0.5811, 0.3099], ["H", "2a", 0.0383, 0.1311, 0.918], ["H", "2a", 0.0942, 0.9378, 0.5291], ["H", "2a", 0.1174, 0.892, 0.8833], ["H", "2a", 0.1372, 0.9759, 0.0203], ["H", "2a", 0.1567, 0.3291, 0.0916], ["H", "2a", 0.2005, 0.698, 0.6832], ["H", "2a", 0.254, 0.5746, 0.0877], ["H", "2a", 0.351, 0.555, 0.5242], ["H", "2a", 0.3481, 0.9168, 0.7852], ["H", "2a", 0.392, 1.031, 0.1937], ["H", "2a", 0.4429, 0.6636, 0.9579], ["H", "2a", 0.4345, 0.6529, 0.2779], ["O", "2a", 0.019, 0.1972, 0.1902], ["O", "2a", 0.0891, 0.8505, 0.1443], ["O", "2a", 0.2989, 0.956, 0.3997], ["O", "2a", 0.4128, 0.2785, 0.3853], ["N", "2a", 0.1381, 0.0314, 0.9345], ["N", "2a", 0.2101, 0.4424, 0.0418], ["N", "2a", 0.3197, 0.152, 0.4285]], "relaxed_in": "r²SCAN+rVV10", "starting_structure": "a measured one from the Crystallography Open Database"}, "ground_state": {"method": "r²SCAN+rVV10", "program": "dft", "energy_above_hull_meV_per_atom": 274, "magnetic_order": "none"}, "notes_on_the_results": {"notes": ["By Löwdin's projections, N1's p orbital along the axis of Vzz holds 1.26 electrons, and the two across it 1.42 each on average; N2's p orbital along the axis of Vzz holds 1.72 electrons, and the two across it 1.28 each on average; N3's p orbital along the axis of Vzz holds 1.13 electrons, and the two across it 1.06 each on average. These counts move charge from anions to cations, so they compare only between sites with like neighbours, and to about 0.03 electron. In our tests such counts followed large changes of a gradient, but not always those of about 10%.", "Where the asymmetry is near 1, Vzz's sign and axis say little.", "The remaining notes are on the crystal's structure and ground state.", "Its volume ends 8% smaller than in the measured structure from which it began. The calculation leaves out thermal and zero-point expansion.", "In our tests on crystals of molecules, so narrow a gap in r²SCAN+rVV10 was typically 25 to 40% narrower than HSE06's, which may itself be too narrow."]}, "run_times": {"this_property": ["r²SCAN+rVV10 single point with electric field gradients (66 atoms, 80 k-points): 48 s on 16 vCPUs (Intel Xeon).", "r²SCAN+rVV10 single point (66 atoms, 80 k-points): 58 s on 16 vCPUs (Intel Xeon).", "Together these used 28 vCPU-minutes."]}}